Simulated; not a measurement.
{"formula": "GaBi2", "space_group": "P6/mmm", "property": "orbital make-up of the electronic states", "method": {"name": "r²SCAN+rVV10, with Löwdin's projections of the states", "program": "our DFT code", "known_error": "In our tests on 61 crystals, our DFT code and VASP agreed within 0.05 eV on a centre and 1 point on a share nine times in ten, but another choice of orbitals often changes a share by 10 to 60% of itself, and typically moves a centre by 0.1 eV, or by 0.3 for an early metal's d and 0.7 for a metal's p."}, "notes": ["Our DFT code projects the states on free atoms' orbitals, made orthogonal by Löwdin's method, and our own script averages over energy, so counts and shares are approximate.", "A shell's centre is the mean energy of the middle 80% of its filled states, over all its element's atoms, and its marks are the means around their 10% and 90% points. Its count includes its share of the bonds, so a formally empty shell has one too.", "Energies are from the Fermi level, and states are counted down to −17 eV. A shell may have gaps between its marks, so its centre is a mean and needn't be a level. Weight in a distant band can pull a mark far out, and the centre too.", "Densities of states are of both spins, and are converged to about 5%, except beside narrow peaks and in dips. Those at the Fermi level are averaged over about 0.1 eV, so beside a steep edge they take in its tail.", "The rest of the states lies in shells that aren't named, such as most elements' outer s, or in no orbital, as between the atoms.", "These states are calculated without spin–orbit coupling, which would split Bi 6p."], "values": {"filled_shells": {"Ga 4s": {"electrons_per_atom": 1.8, "centre_eV": -5.11, "lower_mark_eV": -7.1, "upper_mark_eV": -1.8}, "Ga 4p": {"electrons_per_atom": 1.5, "centre_eV": null, "lower_mark_eV": null, "upper_mark_eV": -0.4}, "Bi 6s": {"electrons_per_atom": 1.9, "centre_eV": -10.89, "lower_mark_eV": -12.9, "upper_mark_eV": -5.4}, "Bi 6p": {"electrons_per_atom": 3.0, "centre_eV": -3.0, "lower_mark_eV": -7.9, "upper_mark_eV": -0.7}}, "states_at_the_fermi_level_per_eV_per_atom": 0.47, "mean_states_per_eV_per_atom_in_ranges_from_the_fermi_level": {"−1.5 to 0 eV": 0.45, "−0.3 to 0 eV": 0.43, "0 to 0.3 eV": 0.51, "0 to 1.5 eV": 0.56}, "shares_at_the_fermi_level_percent": {"Bi 6p": 59, "Ga 4p": 28, "Bi 6s": 7, "Ga 4s": 4, "the rest": 3}, "states_at_the_fermi_level_per_eV_per_atom_of_its_element": {"Ga 4s": 0.057, "Ga 4p": 0.39, "Bi 6s": 0.046, "Bi 6p": 0.41}}, "structure": {"cell": {"a": 5.534, "c": 3.261}, "sites": [["Ga", "1a", 0, 0, 0], ["Bi", "2d", "1/3", "2/3", 0.5]], "relaxed_in": "r²SCAN+rVV10", "starting_structure": "a calculated one from the Alexandria database"}, "ground_state": {"method": "r²SCAN+rVV10", "program": "our DFT code", "energy_above_hull_meV_per_atom": 216, "magnetic_order": "none"}, "notes_on_the_results": {"notes": ["Part of Ga 4p lies far down, among the s bands, which pull its lower mark down to −11.5 eV, and can pull its centre too, which comes out at −3.60 eV, so neither is given as a value.", "Within 1.5 eV of the Fermi level the density of states, per eV and atom and averaged over about 0.1 eV, is highest (0.68) at +1.40 eV. Within 1.5 eV of the Fermi level it is lowest (0.41) at −0.40 eV."]}, "run_times": {"this_property": ["Our DFT code, r²SCAN+rVV10 single point with density of states (3 atoms, 704 k-points, 3,920-point k-mesh for the density of states): 12 s on 4 vCPUs (AMD EPYC)."]}}